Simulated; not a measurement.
{"series": "Core levels after adsorption of compounds of Ru on amorphous SiO₂ with 4.1 OH per nm²", "what_changes": "the ligands", "about": "These values are gathered from the members' own records, and the series may have further members that aren't given here. A pair of members is compared in the methods that have both. The methods disagree on it if two put it in opposite orders, each by more than any stated margin, and it's otherwise too close to tell if one is within that margin. Signs are counted likewise. A percentage is null where the mean size is within the margin. Agreement between methods doesn't show that they're right.", "quantities": [{"quantity": "Ru 3d5/2 binding energy from the clean face's vacuum level, in eV", "methods_and_checks": ["Plane-wave PAW DFT in VASP 6.6.1, as the difference of total energies with and without a core hole, corrected on a surface for the hole's periodic images. Each functional takes the same structure, which r²SCAN+rVV10 in our DFT code relaxed, mostly from a learned potential's proposal. Each element's binding energies are tied to one measured line, so the functionals' agreement on their size shows little, and it's their changes between members that test them. The runs have a frozen core, and on our test molecules r²SCAN's 2p shifts of Al, Si, P and S were on average 6 to 7% larger than all-electron PySCF's, by up to 0.6 eV, and some metals' were off by as large a share or more. A small shift whose initial- and final-state parts nearly cancel can be off by a larger one. A member with unlike atoms of an element gives the sort that its note names. Unless the quantity names an element, that atom can be of another element from one member to the next, as the one that binds comes first. Outside metals each face has its own zero, its vacuum level, so a change of binding energy between faces includes that of their potentials, and spectra wouldn't show it as it stands. Members can differ in their site and coverage, and their own records have the known errors."], "members": [{"member": "RuCp2", "note": "3d5/2 of Ru in RuCp2 (which has no bond to the surface), bonded to 10 C; its sort is unchecked against measurements", "r²SCAN": 286.03, "HSE06": 286.02, "PBEsol": 285.95}, {"member": "Ru(chd)(CO)3", "note": "3d5/2 of Ru in Ru(chd)(CO)3 (which has no bond to the surface), bonded to 7 C; its sort is unchecked against measurements", "r²SCAN": 287.14, "HSE06": 286.97, "PBEsol": 286.9}, {"member": "RuCpEt(CO)2", "note": "3d5/2 of Ru in RuCpEt(CO)2 (which has no bond to the surface), bonded to 8 C; its own record has a doubt; its sort is unchecked against measurements", "r²SCAN": 286.89, "HSE06": 286.78, "PBEsol": 286.63}, {"member": "Ru(C6H6)(chd)", "note": "3d5/2 of Ru in Ru(C6H6)(chd) (which has no bond to the surface), bonded to 10 C; its sort is unchecked against measurements", "r²SCAN": 285.54, "HSE06": 285.45, "PBEsol": 285.5}, {"member": "Ru(EtCp)(dmpd)", "note": "3d5/2 of Ru in Ru(EtCp)(dmpd) (which has no bond to the surface), bonded to 10 C; its sort is unchecked against measurements", "r²SCAN": 285.87, "HSE06": 285.88, "PBEsol": 285.75}], "agreement": {"margin": 0.1, "all methods": {"on_each_member's_sign": {"agree": 5, "disagree": 0}, "on_each_pair's_order": {"agree": 10, "disagree": 0}}, "HSE06 against r²SCAN": {"on_each_member's_sign": {"agree": 5, "disagree": 0}, "on_each_pair's_order": {"agree": 10, "disagree": 0}, "mean_difference": -0.074, "mean_absolute_difference_as_percent_of_the_mean_size": 0.0, "mean_absolute_difference_in_changes_between_members_as_percent_of_their_mean_size": 10.9}, "PBEsol against r²SCAN": {"on_each_member's_sign": {"agree": 5, "disagree": 0}, "on_each_pair's_order": {"agree": 10, "disagree": 0}, "mean_difference": -0.148, "mean_absolute_difference_as_percent_of_the_mean_size": 0.1, "mean_absolute_difference_in_changes_between_members_as_percent_of_their_mean_size": 14.2}}}, {"quantity": "shift of the named atom's line from the free molecule's, in eV", "methods_and_checks": ["Plane-wave PAW DFT in VASP 6.6.1, as the difference of total energies with and without a core hole, corrected on a surface for the hole's periodic images. Each functional takes the same structure, which r²SCAN+rVV10 in our DFT code relaxed, mostly from a learned potential's proposal. Each element's binding energies are tied to one measured line, so the functionals' agreement on their size shows little, and it's their changes between members that test them. The runs have a frozen core, and on our test molecules r²SCAN's 2p shifts of Al, Si, P and S were on average 6 to 7% larger than all-electron PySCF's, by up to 0.6 eV, and some metals' were off by as large a share or more. A small shift whose initial- and final-state parts nearly cancel can be off by a larger one. A member with unlike atoms of an element gives the sort that its note names. Unless the quantity names an element, that atom can be of another element from one member to the next, as the one that binds comes first. Outside metals each face has its own zero, its vacuum level, so a change of binding energy between faces includes that of their potentials, and spectra wouldn't show it as it stands. Members can differ in their site and coverage, and their own records have the known errors."], "members": [{"member": "RuCp2", "note": "3d5/2 of Ru in RuCp2 (which has no bond to the surface), bonded to 10 C; counted from free RuCp2's Ru bonded to 10 C; its sort is unchecked against measurements", "r²SCAN": 0.27, "HSE06": 0.26, "PBEsol": 0.24}, {"member": "Ru(chd)(CO)3", "note": "3d5/2 of Ru in Ru(chd)(CO)3 (which has no bond to the surface), bonded to 7 C; counted from free Ru(chd)(CO)3's Ru bonded to 7 C; its sort is unchecked against measurements", "r²SCAN": -0.28, "HSE06": -0.3, "PBEsol": -0.33}, {"member": "RuCpEt(CO)2", "note": "3d5/2 of Ru in RuCpEt(CO)2 (which has no bond to the surface), bonded to 8 C; counted from free RuCpEt(CO)2's Ru bonded to 8 C; its own record has a doubt; its sort is unchecked against measurements", "r²SCAN": -0.39, "HSE06": -0.42, "PBEsol": -0.45}, {"member": "Ru(C6H6)(chd)", "note": "3d5/2 of Ru in Ru(C6H6)(chd) (which has no bond to the surface), bonded to 10 C; counted from free Ru(C6H6)(chd)'s Ru bonded to 10 C; its sort is unchecked against measurements", "r²SCAN": 0.2, "HSE06": 0.19, "PBEsol": 0.16}, {"member": "Ru(EtCp)(dmpd)", "note": "3d5/2 of Ru in Ru(EtCp)(dmpd) (which has no bond to the surface), bonded to 10 C; counted from free Ru(EtCp)(dmpd)'s Ru bonded to 10 C; its sort is unchecked against measurements", "r²SCAN": 0.26, "HSE06": 0.26, "PBEsol": 0.21}], "agreement": {"margin": 0.1, "all methods": {"on_each_member's_sign": {"agree": 5, "disagree": 0}, "on_each_pair's_order": {"agree": 7, "disagree": 0, "too_close_to_tell": 3}}, "HSE06 against r²SCAN": {"on_each_member's_sign": {"agree": 5, "disagree": 0}, "on_each_pair's_order": {"agree": 7, "disagree": 0, "too_close_to_tell": 3}, "mean_difference": -0.014, "mean_absolute_difference_as_percent_of_the_mean_size": 5.0, "mean_absolute_difference_in_changes_between_members_as_percent_of_their_mean_size": 3.8}, "PBEsol against r²SCAN": {"on_each_member's_sign": {"agree": 5, "disagree": 0}, "on_each_pair's_order": {"agree": 7, "disagree": 0, "too_close_to_tell": 3}, "mean_difference": -0.046, "mean_absolute_difference_as_percent_of_the_mean_size": 16.4, "mean_absolute_difference_in_changes_between_members_as_percent_of_their_mean_size": 3.8}}}, {"quantity": "C 1s binding energy from the clean face's vacuum level, in eV", "methods_and_checks": ["Plane-wave PAW DFT in VASP 6.6.1, as the difference of total energies with and without a core hole, corrected on a surface for the hole's periodic images. Each functional takes the same structure, which r²SCAN+rVV10 in our DFT code relaxed, mostly from a learned potential's proposal. Each element's binding energies are tied to one measured line, so the functionals' agreement on their size shows little, and it's their changes between members that test them. The runs have a frozen core, and on our test molecules r²SCAN's 2p shifts of Al, Si, P and S were on average 6 to 7% larger than all-electron PySCF's, by up to 0.6 eV, and some metals' were off by as large a share or more. A small shift whose initial- and final-state parts nearly cancel can be off by a larger one. A member with unlike atoms of an element gives the sort that its note names. Unless the quantity names an element, that atom can be of another element from one member to the next, as the one that binds comes first. Outside metals each face has its own zero, its vacuum level, so a change of binding energy between faces includes that of their potentials, and spectra wouldn't show it as it stands. Members can differ in their site and coverage, and their own records have the known errors."], "members": [{"member": "RuCp2", "note": "1s of C in RuCp2 (which has no bond to the surface), bonded to H, 2 C and Ru; its sort is unchecked against measurements", "r²SCAN": 290.28, "HSE06": 290.36, "PBEsol": 290.38}, {"member": "Ru(chd)(CO)3", "note": "1s of C in Ru(chd)(CO)3 (which has no bond to the surface), bonded to O and Ru; the mean of 2 at 292.76 and 1 at 292.80 in r²SCAN; its sort is unchecked against measurements", "r²SCAN": 292.77, "HSE06": 293.18, "PBEsol": 292.71}, {"member": "RuCpEt(CO)2", "note": "1s of C in RuCpEt(CO)2 (which has no bond to the surface), bonded to O and Ru; its own record has a doubt; its sort is unchecked against measurements", "r²SCAN": 292.21, "HSE06": 292.61, "PBEsol": 292.15}, {"member": "Ru(C6H6)(chd)", "note": "1s of C in Ru(C6H6)(chd) (which has no bond to the surface), bonded to H, 2 C and Ru; the mean of 4 at 289.27 and 6 at 290.15 in r²SCAN; its sort is unchecked against measurements", "r²SCAN": 289.8, "HSE06": 289.84, "PBEsol": 289.9}, {"member": "Ru(EtCp)(dmpd)", "note": "1s of C in Ru(EtCp)(dmpd) (which has no bond to the surface), bonded to H, 2 C and Ru; its sort is unchecked against measurements", "r²SCAN": 289.9, "HSE06": 289.97, "PBEsol": 289.97}], "agreement": {"margin": 0.1, "all methods": {"on_each_member's_sign": {"agree": 5, "disagree": 0}, "on_each_pair's_order": {"agree": 9, "disagree": 0, "too_close_to_tell": 1}}, "HSE06 against r²SCAN": {"on_each_member's_sign": {"agree": 5, "disagree": 0}, "on_each_pair's_order": {"agree": 9, "disagree": 0, "too_close_to_tell": 1}, "mean_difference": 0.2, "mean_absolute_difference_as_percent_of_the_mean_size": 0.1, "mean_absolute_difference_in_changes_between_members_as_percent_of_their_mean_size": 13.0}, "PBEsol against r²SCAN": {"on_each_member's_sign": {"agree": 5, "disagree": 0}, "on_each_pair's_order": {"agree": 9, "disagree": 0, "too_close_to_tell": 1}, "mean_difference": 0.03, "mean_absolute_difference_as_percent_of_the_mean_size": 0.0, "mean_absolute_difference_in_changes_between_members_as_percent_of_their_mean_size": 5.8}}}, {"quantity": "O 1s binding energy from the clean face's vacuum level, in eV", "methods_and_checks": ["Plane-wave PAW DFT in VASP 6.6.1, as the difference of total energies with and without a core hole, corrected on a surface for the hole's periodic images. Each functional takes the same structure, which r²SCAN+rVV10 in our DFT code relaxed, mostly from a learned potential's proposal. Each element's binding energies are tied to one measured line, so the functionals' agreement on their size shows little, and it's their changes between members that test them. The runs have a frozen core, and on our test molecules r²SCAN's 2p shifts of Al, Si, P and S were on average 6 to 7% larger than all-electron PySCF's, by up to 0.6 eV, and some metals' were off by as large a share or more. A small shift whose initial- and final-state parts nearly cancel can be off by a larger one. A member with unlike atoms of an element gives the sort that its note names. Unless the quantity names an element, that atom can be of another element from one member to the next, as the one that binds comes first. Outside metals each face has its own zero, its vacuum level, so a change of binding energy between faces includes that of their potentials, and spectra wouldn't show it as it stands. Members can differ in their site and coverage, and their own records have the known errors."], "members": [{"member": "Ru(chd)(CO)3", "note": "1s of O in Ru(chd)(CO)3 (which has no bond to the surface), bonded to C; its sort is unchecked against measurements", "r²SCAN": 538.73, "HSE06": 538.78, "PBEsol": 538.69}, {"member": "RuCpEt(CO)2", "note": "1s of O in RuCpEt(CO)2 (which has no bond to the surface), bonded to C; its own record has a doubt; its sort is unchecked against measurements", "r²SCAN": 538.24, "HSE06": 538.29, "PBEsol": 538.21}], "agreement": {"margin": 0.1, "all methods": {"on_each_member's_sign": {"agree": 2, "disagree": 0}, "on_each_pair's_order": {"agree": 1, "disagree": 0}}, "HSE06 against r²SCAN": {"on_each_member's_sign": {"agree": 2, "disagree": 0}, "on_each_pair's_order": {"agree": 1, "disagree": 0}, "mean_difference": 0.05, "mean_absolute_difference_as_percent_of_the_mean_size": 0.0, "mean_absolute_difference_in_changes_between_members_as_percent_of_their_mean_size": 0.0}, "PBEsol against r²SCAN": {"on_each_member's_sign": {"agree": 2, "disagree": 0}, "on_each_pair's_order": {"agree": 1, "disagree": 0}, "mean_difference": -0.035, "mean_absolute_difference_as_percent_of_the_mean_size": 0.0, "mean_absolute_difference_in_changes_between_members_as_percent_of_their_mean_size": 2.0}}}]}